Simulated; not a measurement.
{"formula": "IrNb3Te6", "space_group": "P6_322", "property": "relaxed structure and formation energy", "method": {"name": "r²SCAN", "program": "our DFT code", "known_error": "On compounds other than oxides and halides in our tests, it missed measured formation enthalpies by 0.06 eV per atom and volumes by 1.6% on average. Its competing phases and elements may have used any of our builds. Put on one zero, their energies agreed within 0.13 meV per atom in nine of ten, but about one magnetic run in fifty ended in another state."}, "notes": ["A learned potential took the relaxation's first steps, and DFT finished it. No distortion of lower symmetry was looked for, except any that an order of spins or orbitals brings, so the crystal may be unstable against one.", "The values with spin–orbit coupling rest on a further run, with no atom moved. All the others leave it out. In our tests on six compounds, our DFT code and VASP differed by 0.01 eV per atom on average in the coupling's effect on the formation energy.", "The hull is built from a list of measured and predicted phases of these elements, in the same method. Most of those were relaxed by a learned potential and then loosely by DFT, which in a few left the potential's cell as it was.", "In our tests the cohesive energies of 22 transition metals missed by 0.4 eV per atom on average, and a compound carries its elements' errors in proportion.", "The states at the Fermi level are averaged over about 0.1 eV.", "A label such as Nb1 counts that element's sites, in the structure's order.", "The formation energy is relative to fcc Ir, bcc Nb and trigonal Te.", "Our list of phases has no other structure of this formula, so none was compared."], "structure": {"cell": {"a": 6.51, "c": 13.221}, "sites": [["Ir", "2c", "1/3", "2/3", 0.25], ["Nb", "2a", 0, 0, 0], ["Nb", "4f", "1/3", "2/3", 0.0031], ["Te", "12i", 0.009, 0.3347, 0.8653]], "relaxed_in": "r²SCAN", "before_relaxation": {"source": "a guess, made by putting other elements into a known structure and scaling its cell", "space_group": "P6_322", "cell": {"a": 6.471, "c": 13.399}, "sites": [["Ir", "2c", "1/3", "2/3", 0.25], ["Nb", "2a", 0, 0, 0], ["Nb", "4f", "1/3", "2/3", 0.0006], ["Te", "12i", 0.003, 0.3334, 0.8685]]}}, "values": {"formation_energy_eV_per_atom": -0.413, "energy_above_hull_meV_per_atom": 137, "cohesive_energy_eV_per_atom": 4.42, "band_gap_eV": 0.0, "states_at_fermi_level_per_eV_per_atom": 0.5, "unenhanced_sommerfeld_coefficient_mJ_per_K2_per_mol_of_atoms": 1.19, "density_g_per_cm3": 8.46, "volume_Å3_per_atom": 24.26, "magnetic_order": "none", "formation_energy_with_spin_orbit_eV_per_atom": -0.399, "band_gap_with_spin_orbit_eV": 0.0, "states_at_fermi_level_with_spin_orbit_per_eV_per_atom": 0.51, "dimensions_of_bonding": 3, "is_polar": false, "nearest_neighbours_Å": {"Ir–Te": 2.7, "Nb–Te": 2.79}, "neighbours": {"Ir": "6 Te at 2.70 Å and 2 Nb at 3.26 Å [IrTe₆ octahedron]", "Nb1": "6 Te at 2.79 Å [NbTe₆ trigonal prism]", "Nb2": "6 Te (3 at 2.81 and 3 at 2.82 Å) and 1 Ir at 3.26 Å [NbTe₆ trigonal prism]", "Te": "1 Ir at 2.70 Å and 3 Nb (1 at 2.79, 1 at 2.81 and 1 at 2.82 Å)"}, "shortest_distances_of_other_pairs_Å": {"Nb–Nb": 3.76}, "lowest_mixture_of_other_formulas": [{"formula": "NbTe2", "space_group": "P6_3/mmc", "share_of_atoms": 0.75, "formation_energy_eV_per_atom": -0.546, "structure_is_by_analogy": true}, {"formula": "NbIrTe4", "space_group": "Pmn2_1", "share_of_atoms": 0.15, "formation_energy_eV_per_atom": -0.476, "structure_is_from": "the Materials Project"}, {"formula": "NbIr3", "space_group": "P6_3/mmc", "share_of_atoms": 0.1, "formation_energy_eV_per_atom": -0.687, "structure_is_by_analogy": true}], "energy_above_that_mixture_meV_per_atom": 137}, "notes_on_the_results": {"notes": ["Through its 6 Te, Ir shares faces with 2 Nb, and corners with 12 Nb. Through its 6 Te, Nb1 shares edges with 6 Nb, and corners with 6 Ir. Through its 6 Te, Nb2 shares a face with 1 Ir, edges with 6 Nb, and corners with 3 Ir.", "The NbTe₂ in the mixture lies 8 meV per atom below a measured form, which is in space group C2/m (COD 2310357).", "The NbIr₃ in the mixture lies 9 meV per atom below a measured form, which is in space group Pm-3m (COD 1538111).", "No lower state came from starting with parallel or opposed spins."]}, "run_times": {"relaxation_and_ground_state": ["The learned potential PET-MAD, first guess at the structure, which DFT may not use (20 atoms): 17 s on 4 vCPUs (Intel Xeon).", "Our DFT code, r²SCAN single point, 3 runs (20 atoms): from 24 s (32 k-points, spin-polarised) to 44 s (144 k-points, light settings) on 4 vCPUs (Intel Xeon), summing to 99 s.", "Our DFT code, r²SCAN single point, 8 runs: from 24 s (20 atoms, 108 k-points, spin-polarised, light settings) to 1.7 min (40 atoms, 54 k-points, spin-polarised, light settings) on 16 vCPUs (Intel Xeon), summing to 6.5 min.", "Our DFT code, r²SCAN relaxation (20 atoms, 108 k-points, 6 steps): 36 s on 16 vCPUs (Intel Xeon).", "Our DFT code, r²SCAN single point with band energies (20 atoms, 108 k-points, bands at 60 k-points): 39 s on 16 vCPUs (Intel Xeon).", "Our DFT code, r²SCAN single point with density of states (20 atoms, 75 k-points, 600-point k-mesh for the density of states): 30 s on 16 vCPUs (Intel Xeon).", "Our DFT code, r²SCAN+SOC single point with density of states (20 atoms, 75 k-points, 600-point k-mesh for the density of states): 1.9 min on 16 vCPUs (Intel Xeon).", "Together these used 2.9 vCPU-hours."]}}